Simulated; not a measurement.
{"formula": "La5Ag4Zn", "space_group": "P4/mmm", "property": "surface energy and work function", "of": {"face": "(1 0 0)", "terminations": ["Ag2Zn (out of Ag4Zn), with 5 La at 1.90 Å beneath it as cut", "2 Ag (out of Ag4Zn), with 5 La at 1.90 Å beneath it as cut"]}, "method": {"name": "r²SCAN on a slab", "program": "dft", "known_error": "In our r²SCAN tests, work functions were 0.2 eV too low on average and up to 0.7 (37 faces of 16 crystals), and five elements' mean surface energies within 21% of measurement; compounds' are untested."}, "notes": ["The surface stress is rough: in our test on one face of a metal, it went from 0.8 to 1.9 N/m with the mesh and the thickness.", "The cut shares one plane's atoms unevenly between the two sides, and a face that ends in a whole plane can have very different values.", "The cut breaks 22.1 La–Ag (3.30 to 3.32 Å), 6.9 La–La (3.80 Å), 5.5 Ag–Ag (3.80 Å) and 5.5 La–Zn (3.24 Å) bonds per nm², for the two new faces together.", "The slab's two sides differ, so its energy and stress are their means, and any pair of numbers is in the order of the terminations.", "The slab is bare and stoichiometric. A learned potential (PET-OMat) chose its cut and starting positions, from which r²SCAN relaxed it, with its middle held. A reconstruction may have been missed, and no other thickness was tried."], "values": {"mean_surface_energy_J_per_m2": 1.06, "work_function_eV": [3.7, 3.42], "mean_tensile_surface_stress_averaged_over_directions_N_per_m": 0.6, "outer_atoms_move_out_from_slab_middle_A": [{"Ag": -0.18, "Zn": -0.11}, {"Ag": -0.13}]}, "structure": {"cell": {"a": 3.797, "c": 19.07}, "sites": [["La", "1a", 0, 0, 0], ["La", "2g", 0, 0, 0.2016], ["La", "2g", 0, 0, 0.4051], ["Ag", "2h", 0.5, 0.5, 0.1005], ["Ag", "2h", 0.5, 0.5, 0.3026], ["Zn", "1d", 0.5, 0.5, 0.5]], "relaxed_in": "r²SCAN", "starting_structure": "a calculated one from the Alexandria database", "slab": {"atoms": 30, "thickness_A": 11.4, "surface_cell": {"a": 3.8, "b": 19.07, "gamma": 90.0}}}, "ground_state": {"method": "r²SCAN", "program": "dft", "energy_above_hull_meV_per_atom": 5, "magnetic_order": "none"}, "notes_on_the_results": {"notes": ["Another cut of this face gives 1.05 J/m², as the mean of its two sides."]}, "run_times": {"this_property": ["The learned potential PET-OMat, first guess at the structure, which DFT may not use (10 atoms): 7 s on 4 vCPUs (AMD EPYC).", "The learned potential PET-OMat, screening and relaxations of candidate slabs, 3 runs (at most 112 atoms): from 23 s (1 face) to 2.9 min (15 faces) on 16 vCPUs, summing to 3.8 min.", "r²SCAN relaxation in a fixed cell, 5 runs (cell with vacuum): from 15 s (10 atoms, 100 k-points, 4 steps) to 1.8 min (40 atoms, 20 k-points, 4 steps) on 16 vCPUs (Intel Xeon), summing to 5.2 min.", "r²SCAN single point, 6 runs: from 19 s (10 atoms, 900 k-points) to 2.5 min (10 atoms, 1,125 k-points) on 16 vCPUs (Intel Xeon), summing to 7.0 min.", "r²SCAN single point, 2 runs (10 atoms, 225 k-points, cell with vacuum): 47 to 51 s each on 4 vCPUs (Intel Xeon).", "Together these used 4.4 vCPU-hours.", "These runs were for 5 cuts of its faces together."]}}